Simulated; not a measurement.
{"material": "amorphous In₄₂Zn₃₃Sn₂₅ oxide", "nominal_atomic_percent": {"In": 17.07, "O": 59.35, "Sn": 10.16, "Zn": 13.41}, "how_its_cells_were_made": "The learned potential PET-MAD-S 1.6 cooled 6 melts of about 98 atoms (starting temperature 3300 to 3800 K) at 73 to 250 K/ps, with its pressure corrected to DFT's, to 45% of their starting temperature, and then to 300 K in a few ps. VASP, in r²SCAN+rVV10 without spin, then relaxed each glass's atoms and volume at 0 K. Springs kept the hot anions from pairing. So fast a quench leaves more disorder than a real glass has, and the composition may really crystallise or unmix.", "cell": "Number 6 of 6. One cell's values scatter about the glass's.", "atoms_in_the_cell": {"In": 16, "O": 57, "Sn": 10, "Zn": 13}, "structure": {"method": "A learned potential's quench, last relaxed in r²SCAN+rVV10 by our DFT code.", "cubic_cell_side_angstrom": 10.767, "positions_angstrom": {"In": [[2.15, 6.31, 9.92], [1.79, 8.8, 2.08], [1.28, 0.69, 7.68], [2.0, 1.35, 4.49], [5.16, 8.32, 1.52], [3.83, 0.83, 1.6], [7.65, 5.87, 1.94], [8.04, 2.62, 1.93], [10.24, 6.52, 7.57], [7.01, 7.46, 9.22], [6.27, 9.44, 6.72], [3.28, 5.97, 2.36], [1.12, 5.36, 5.0], [0.15, 3.11, 9.94], [0.32, 0.77, 1.47], [9.21, 9.82, 6.82]], "O": [[6.66, 5.01, 6.14], [1.69, 6.96, 1.16], [1.55, 2.05, 0.34], [9.04, 4.23, 2.98], [0.27, 1.91, 3.29], [10.31, 4.37, 0.68], [6.74, 3.35, 3.6], [2.67, 10.22, 5.37], [9.05, 2.99, 5.6], [9.03, 5.07, 8.21], [1.98, 9.83, 8.68], [7.43, 8.71, 2.17], [3.68, 8.02, 3.06], [5.69, 10.13, 4.84], [4.27, 5.11, 4.01], [4.08, 0.53, 10.28], [0.04, 9.48, 0.79], [7.26, 4.14, 0.71], [1.2, 5.43, 7.07], [10.23, 10.68, 8.69], [8.24, 6.87, 0.01], [8.16, 9.71, 10.34], [0.48, 2.61, 7.85], [8.31, 0.95, 3.26], [5.97, 2.44, 7.25], [5.61, 6.31, 1.57], [7.8, 8.17, 7.49], [7.72, 0.23, 7.52], [6.32, 5.5, 9.18], [4.85, 10.28, 7.98], [9.49, 7.05, 2.27], [7.38, 6.32, 3.99], [9.29, 1.43, 0.63], [0.25, 7.21, 9.45], [2.07, 0.1, 2.49], [4.45, 2.88, 1.53], [3.45, 7.45, 8.77], [9.78, 5.95, 5.31], [4.98, 7.76, 6.04], [1.37, 5.06, 3.0], [6.64, 1.26, 9.97], [0.15, 0.25, 5.78], [1.87, 4.28, 9.36], [8.4, 9.26, 4.88], [4.69, 3.38, 9.45], [8.94, 2.72, 9.17], [10.71, 8.41, 6.81], [5.63, 8.69, 10.2], [3.86, 4.93, 7.09], [1.87, 3.28, 5.42], [0.31, 8.7, 3.61], [3.32, 9.07, 0.62], [2.2, 7.26, 5.36], [3.94, 1.6, 3.82], [3.49, 5.2, 0.45], [3.07, 1.85, 7.74], [5.62, 10.49, 1.99]], "Sn": [[9.03, 8.5, 0.92], [1.14, 8.97, 5.35], [4.96, 1.48, 8.68], [4.81, 3.29, 3.46], [5.64, 4.31, 7.73], [8.5, 0.78, 9.41], [3.76, 9.36, 9.44], [7.14, 10.17, 3.53], [2.23, 3.69, 7.41], [8.15, 4.58, 4.81]], "Zn": [[6.35, 10.43, 0.15], [0.11, 3.65, 2.49], [4.09, 8.97, 4.73], [3.08, 3.31, 10.72], [8.28, 4.62, 9.9], [9.65, 1.45, 4.65], [9.39, 3.31, 7.39], [0.12, 5.99, 1.51], [0.39, 9.1, 9.48], [3.38, 6.87, 6.91], [5.4, 4.74, 0.13], [9.16, 7.55, 4.21], [5.66, 6.29, 4.99]]}}, "density": {"method": "The volume that VASP's r²SCAN+rVV10 gave after the learned potential's quench.", "known_error": "It was 4% from the measured density (root mean square) in 45 oxide glasses and dense films.", "g_per_cm3": 6.37}, "thermal_conductivity": {"method": "Calculated by the harmonic theory of Allen and Feldman, in r²SCAN+rVV10 without spin, by our plane-wave PAW DFT code. That relaxed the cell's atoms again at its volume, to 0.003 eV/Å, and found its force constants by perturbation theory, at 500 eV and Γ. They were interpolated to 4×4×4 wavevectors, with the long-ranged forces of the Born charges. A mode's diffusivity sums its couplings to the others by the heat flux, and we gave that sum's delta function a Gaussian's standard deviation of 1 meV, which is four spacings of the lower half of the modes. The modes have Bose–Einstein statistics, and the structure is frozen at every temperature. Anharmonicity, the long free paths of sound waves, any electrons' heat and a film's interfaces are left out.", "known_error": "It usually reads low, and it failed its check on films. For about 55 bulk oxide glasses at room temperature, it gave a median 0.8 of the measured value, and 0.65 to 1.1 for eight in ten. About a quarter of those were measured as diffusivities, which we multiplied by our own heat capacities. For 19 oxide and nitride films the median was 0.8 too, but that range was 0.5 to 1.6, and it predicted the changes between one laboratory's films no better than assuming none. In–Zn and In–Ga–Zn oxides read 0.45 to 0.75, and no oxide of Hf or Zr could be checked. Other temperatures are nearly unchecked, and the cold values can be much lower still, as Si₃N₄'s was at 100 K.", "at_300_k_w_per_m_k": 0.765, "along_x_y_and_z_at_300_k_w_per_m_k": [0.749, 0.8, 0.746], "by_temperature_w_per_m_k": {"100 K": 0.449, "150 K": 0.579, "200 K": 0.666, "250 K": 0.725, "300 K": 0.765, "400 K": 0.814, "500 K": 0.84, "600 K": 0.855}}, "dielectric_response": {"method": "Perturbation theory in r²SCAN+rVV10 by our DFT code, on a shifted 2×2×2 mesh, with the ions' part from the harmonic modes at Γ. One soft mode can dominate that part in a cell.", "known_error": "These weren't themselves checked against measurements. In 356 oxide cells both constants were a median 2% above those of a method in VASP, whose static constant erred by about 25% against measured oxides. That one was 1.6 to 1.8 times too high for five of nine films with much La or Zr, and only 0.4 to 0.6 of the four highest measured constants, those of Nb₂O₅, SrTa₂O₆, LaLuO₃ and a bismuth borate.", "electronic_dielectric_constant": 4.37, "static_dielectric_constant": 15.0, "mean_born_charges_e": {"In": 3.23, "O": -2.09, "Sn": 3.89, "Zn": 2.18}}, "notes_on_the_results": {"remarks": ["2 of the 6 melts showed Bragg peaks at first, and ended amorphous only when cooled again, faster."]}, "run_times": ["r²SCAN+rVV10 relaxation, perturbation theory with a field and Allen–Feldman sums in our DFT code (96 atoms): 630 s on 16 vCPUs (AMD EPYC)."]}